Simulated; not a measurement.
{"formula": "Ru2TaAl", "space_group": "Fm-3m", "property": "optical response and colour of a metal", "method": {"name": "r²SCAN", "program": "dft", "known_error": "In our tests on 21 metals, its reflectance near 633 nm missed the measured one by 4 percentage points in the median, but by 19 to 28 in copper, TiN and AuAl₂, and in an earlier test by 38 in VN."}, "notes": ["The spectrum is that of independent particles, without local fields or spin–orbit coupling. The free electrons' damping isn't calculated, but taken as 0.1 eV. The transitions between bands are smeared by 0.1 eV, and their lifetimes, which would smooth peaks and dips, are left out.", "A reflectance is a flat surface's at normal incidence, and the colour is that of its mirror reflection in daylight. They and ε are means over polarisations. The film is free-standing and has that mean ε, and the sunlight is AM1.5G. The sphere is far smaller than the wavelength, and a value for a range is a mean over photon energy."], "caution": "Some of these results are doubtful; see the notes after them.", "values": {"unscreened_plasma_energy_of_free_electrons_eV": null, "lowest_plasmon_eV": null, "interband_onset_eV": 0.51, "reflectance_percent": {"450 nm": 53, "550 nm": 51, "633 nm": 51, "650 nm": 51}, "permittivity_at_633_nm": {"ε1": 25, "ε2": 20}, "interband_ε2": {"0.5 eV": 0.89, "0.75 eV": 5.4, "1 eV": 8.5, "1.25 eV": 12, "1.5 eV": 16, "2 eV": 20, "3 eV": 25, "5 eV": 12}, "colour_CIELAB": {"L*": 77, "a*": 0, "b*": -1, "C*": 1}, "sunlight_absorbed_by_an_opaque_piece_percent": 49, "daylight_through_a_10_nm_film_percent": 17, "absorption_of_a_small_sphere_in_water_um2_per_um3": {"400 to 700 nm": 5.1, "700 to 1350 nm": 1.5}, "mean_interband_ε2_from_800_to_2500_nm": 8.8}, "structure": {"cell": {"a": 6.147}, "sites": [["Ru", "8c", 0.25, 0.25, 0.25], ["Ta", "4a", 0, 0, 0], ["Al", "4b", 0.5, 0.5, 0.5]], "relaxed_in": "r²SCAN", "starting_structure": "a calculated one from the Open Quantum Materials Database"}, "ground_state": {"method": "r²SCAN", "program": "dft", "energy_above_hull_meV_per_atom": 0, "magnetic_order": "none"}, "notes_on_the_results": {"notes": ["In this method it is a semimetal, whose few free carriers depend on how the Fermi level is smeared. Their plasma energy comes out about 0.4 eV, which is too rough to count as a value, and the plasmon gets none either.", "Up to 8 eV, the mean ε₂ of the transitions between bands has a local peak of 39 at 3.7 eV. It first reaches 1 at 0.51 eV.", "The absorption of a small sphere of it in water has no strong, clear peak between 0.5 and 5 eV, but rises to 45 μm² per μm³ by 5 eV. The sphere's plasmon needs ε₁ near −3.5 and a small ε₂.", "The remaining notes are on the crystal's structure and ground state.", "The ground state's bands, in r²SCAN, touch or overlap only slightly, and that functional can close a real gap."]}, "run_times": {"this_property": ["r²SCAN single point with independent-particle optics (4 atoms, 1,024 k-points, 34 empty bands): 1.8 min on 4 vCPUs (AMD EPYC)."]}}